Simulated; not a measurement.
{"formula": "SrCd2Sb2", "space_group": "P-3m1", "property": "surface energy and band edges", "of": {"face": "(1 0 -1 2)", "termination": "Sb, with Cd at 0.27 Å beneath it as cut"}, "method": {"name": "r²SCAN+rVV10 on a slab, with HSE06 for the band edges that are marked so", "program": "dft", "known_error": "In our tests on ten faces, ionisation energies were on average 0.4 eV off in HSE06 and 0.8 in r²SCAN, and up to 1.1 and 1.7 too low (MgO), and seven faces' affinities 0.3 and 0.4 eV off on average, and up to 0.9 and 1.2; the surface energy is untested."}, "notes": ["The cut breaks 7.5 Cd–Sb (2.88 to 2.97 Å) and 3.7 Sr–Sb (3.36 Å) bonds per nm², besides 7.5 Sr–Cd (3.97 Å) and 3.7 Cd–Cd (3.41 Å) contacts, for the two new faces together.", "The slab is bare and stoichiometric. A learned potential (PET-OMat) chose its cut and starting positions, from which r²SCAN+rVV10 relaxed it, with its middle held. A reconstruction may have been missed.", "The remaining notes are on the crystal's structure and ground state.", "The ground state's two gaps alone don't show whether spin–orbit coupling has inverted the bands.", "With spin–orbit coupling a gap in r²SCAN+rVV10 is usually too narrow, unless the bands are inverted, so it needn't be nearer the real one than the gap without."], "caution": "Some of these results are doubtful; see the notes after them.", "structure": {"cell": {"a": 4.723, "c": 7.816}, "sites": [["Sr", "1a", 0, 0, 0], ["Cd", "2d", "1/3", "2/3", 0.3691], ["Sb", "2d", "1/3", "2/3", 0.7496]], "relaxed_in": "r²SCAN+rVV10", "starting_structure": "a measured one from the Crystallography Open Database", "slab": {"atoms": 40, "thickness_A": 22.6, "surface_cell": {"a": 4.72, "b": 11.31, "gamma": 90.0}}}, "values": {"surface_energy_J_per_m2": 0.62, "ionisation_energy_eV": 4.35, "electron_affinity_eV": 3.97, "ionisation_energy_hse06_eV": 4.41, "electron_affinity_hse06_eV": 3.76, "gap_at_face_eV": 0.38, "tensile_surface_stress_averaged_over_directions_N_per_m": 0.1, "outer_atoms_move_out_from_slab_middle_A": {"Sb": 0.15}}, "ground_state": {"method": "r²SCAN+rVV10", "program": "dft", "energy_above_hull_meV_per_atom": 0, "magnetic_order": "none"}, "notes_on_the_results": {"notes": ["The values leave out spin–orbit coupling, which takes the crystal's gap from 0.38 to 0.16 eV, and can move both band edges. If it inverts the bands, the real face may have states that cross the gap.", "Another cut of this face gives 0.66 J/m².", "The remaining notes are on the crystal's structure and ground state.", "In r²SCAN+rVV10, a gap as narrow as this crystal's is often half the real one, or less."]}, "run_times": {"this_property": ["The learned potential PET-OMat, first guess at the structure, which DFT may not use (5 atoms): 8 s on 4 vCPUs (AMD EPYC).", "The learned potential PET-OMat, screening and relaxations of candidate slabs, 3 runs (at most 128 atoms): from 27 s (1 face) to 3.3 min (12 faces) on 16 vCPUs, summing to 4.7 min.", "r²SCAN+rVV10 relaxation in a fixed cell, 2 runs (cell with vacuum): 23 s (10 atoms, 25 k-points, 4 steps) and 51 s (20 atoms, 15 k-points, 5 steps) on 4 vCPUs.", "r²SCAN+rVV10 relaxation in a fixed cell, 6 runs (cell with vacuum): from 8 s (15 atoms, 25 k-points, 2 steps) to 2.4 min (80 atoms, 6 k-points, 4 steps) on 16 vCPUs, summing to 5.5 min.", "r²SCAN+rVV10 single point, 9 runs: from 5 s (5 atoms, 180 k-points) to 79 s (20 atoms, 36 k-points, cell with vacuum) on 4 vCPUs, summing to 4.0 min.", "r²SCAN+rVV10 single point, 7 runs (cell with vacuum): from 18 s (30 atoms, 8 k-points) to 58 s (40 atoms, 18 k-points) on 16 vCPUs, summing to 4.4 min.", "r²SCAN+rVV10 single point with band energies, 4 runs (cell with vacuum): from 10 s (15 atoms, 36 k-points, bands at 12 k-points) to 98 s (80 atoms, 9 k-points, bands at 12 k-points) on 16 vCPUs, summing to 3.7 min.", "r²SCAN+rVV10 single point with band energies (5 atoms, 144 k-points, bands at 1 k-point): 11 s on 4 vCPUs (AMD EPYC).", "HSE06 single point with band energies (5 atoms, 144 k-points, bands at 3 k-points): 19 s on 16 vCPUs (AMD EPYC).", "HSE06 single point, 4 runs (cell with vacuum): from 21 s (10 atoms, 16 k-points) to 7.1 min (60 atoms, 4 k-points) on 16 vCPUs (Intel Xeon), summing to 12 min.", "Together these used 8.6 vCPU-hours.", "These runs were for 4 cuts of its faces together."]}}